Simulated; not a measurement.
{"formula": "Rb2LiEuBr6", "space_group": "Fm-3m", "property": "Mössbauer parameters", "of": {"nucleus": "151Eu"}, "method": {"name": "r²SCAN+rVV10", "program": "dft", "known_error": "In our tests its isomer shifts missed 26 measured ones by 1.3 mm/s on average, of a range of 14."}, "notes": ["The parameters are for atoms at rest. Velocities are for the γ ray of 21.54 keV. The coupling is eQVzz, for the ground level's tabulated quadrupole moment Q of +903 mb (Stone, IAEA, INDC(NDS)-0833, 2021).", "The isomer shift is against EuF₃, from the density at the nucleus by a straight line that is fitted to the measured shifts of 26 sites. It spreads the shifts of Eu(II) about half as widely again as they are measured. For Eu(III) it has held only in oxides and a fluoride. Beside Cl and Br, r²SCAN left that ion partly divalent, and its shift 4 mm/s too low. We haven't compared this nucleus's calculated couplings with measured ones.", "Spin–orbit coupling is left out, which can move the gradients at and beside Eu. In our tests it moved some heavy elements' by next to nothing, and Bi's in Bi₂Se₃ by over half.", "The gradients are those of the magnetic state, whose order, uneven filling of the orbitals or slight distortion can give a site a gradient or an asymmetry that the structure's symmetry forbids.", "The remaining notes are on the crystal's structure and ground state.", "r²SCAN puts Eu's filled 4f levels too high, which narrows the gap of a compound of divalent Eu or closes it, and its volume can be 5% too small. It also binds trivalent Eu too weakly, by about 0.6 eV for each Eu atom beyond its usual error, in our test against measurement.", "Beside the open 4f shell of trivalent Ce, Eu or Yb, the gap in r²SCAN+rVV10 usually opens at the 4f levels, and was 4 to 8 times too narrow in our tests on five oxides.", "r²SCAN+rVV10 can choose the wrong magnetic order, or give one to a crystal that really has none."], "caution": "The crystal's structure or ground state is in some doubt; see the notes after the results.", "structure": {"cell": {"a": 10.948}, "sites": [["Rb", "8c", 0.25, 0.25, 0.25], ["Li", "4a", 0, 0, 0], ["Eu", "4b", 0.5, 0.5, 0.5], ["Br", "24e", 0.2429, 0, 0]], "relaxed_in": "r²SCAN+rVV10", "starting_structure": "a guess, made by putting other elements into another crystal's structure, and relaxing or resizing it with learned potentials"}, "values": {"sites": {"Eu": {"isomer_shift_mm_per_s": -1.0, "quadrupole_coupling_mm_per_s": null}}}, "ground_state": {"method": "r²SCAN+rVV10", "program": "dft", "energy_above_hull_meV_per_atom": 38, "magnetic_order": "antiferromagnetic", "kind_of_order_is_decided_in_this_method": false}, "notes_on_the_results": {"notes": ["At Eu the calculation gives a quadrupole coupling eQVzz of +0.70 mm/s, from Vzz = +0.56 along ⟨111⟩ and η = 0, with Vzz in 10²¹ V/m².", "No quadrupole coupling is given as a value, since the f shell isn't half full, and this calculation can't be relied on for which of its orbitals are filled.", "No hyperfine field is given, since in our tests at Eu and Gd its contact part was 3 to 8 times the whole measured field.", "The structure's symmetry would allow no gradient at Eu, but the magnetic order, or a distortion too slight to be shown, breaks that symmetry.", "The remaining notes are on the crystal's structure and ground state.", "Its Eu has a moment of about 6 μB, which marks it as trivalent, or nearly so. The real trivalent ion has no moment in its ground state, since its orbital moment, which is left out here, cancels its spin. r²SCAN+rVV10 also puts its one empty majority-spin 4f level at or just above the Fermi level, which closes any real gap or makes it far too narrow.", "The magnetic order is undecided, since the lowest states are too close to rank with confidence. The spins lie 7.7 Å or more apart and hardly couple, so they would be paramagnetic at all but the lowest temperatures.", "A distortion to a lower symmetry strains the crystal by up to 1.6% and shifts atoms by up to 0.02 Å, which is averaged out in the structure that is given."]}, "run_times": {"this_property": ["r²SCAN+rVV10 single point with electric field gradients (20 atoms, 64 k-points, spin-polarised): 33 s on 16 vCPUs (Intel Xeon)."]}}